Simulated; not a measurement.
{"series": "The Σ5 (310)[001] symmetric tilt boundary in fcc crystals", "what_changes": "the crystal", "about": "These values are gathered from the members' own records, and the series may have further members that aren't given here. A pair of members is compared in the methods that have both. The methods disagree on it if two put it in opposite orders, each by more than any stated margin, and it's otherwise too close to tell if one is within that margin. Signs are counted likewise. A percentage is null where the mean size is within the margin. Agreement between methods doesn't show that they're right.", "quantities": [{"quantity": "the boundary's energy, in J/m²", "methods_and_checks": [{"for": ["Ag", "Al", "Au", "Cu", "Ir", "Rh"], "about": "DFT at 0 K in the DFT code, on the lowest form that a search with potentials found, but for any that was set aside. r²SCAN relaxed it, and PBEsol and RPBE are single points, scaled to their own bulk volumes. The parted faces keep the boundary's repeat, with no larger reconstruction, and may keep part of the boundary. This sort missed its lab check, of clean boundaries in metals. The median of three of our higher-energy boundaries stood for a polycrystal. The energies were measured hot, and ours are at 0 K. Works of separation are unchecked."}, {"for": ["Co", "Ni", "Pd", "Pt"], "about": "DFT at 0 K in the DFT code, on the lowest form that a search with potentials found, but for any that was set aside. The parted faces keep the boundary's repeat, with no larger reconstruction, and may keep part of the boundary. This sort missed its lab check, of clean boundaries in metals. The median of three of our higher-energy boundaries stood for a polycrystal. The energies were measured hot, and ours are at 0 K. Works of separation are unchecked."}], "members": [{"member": "Ag", "r²SCAN": 0.552, "PBEsol": 0.659, "RPBE": 0.435}, {"member": "Al", "r²SCAN": 0.631, "PBEsol": 0.532, "RPBE": 0.465}, {"member": "Au", "r²SCAN": 0.393, "PBEsol": 0.541, "RPBE": 0.33}, {"member": "Co"}, {"member": "Cu", "r²SCAN": 0.972, "PBEsol": 1.017, "RPBE": 0.787}, {"member": "Ir", "r²SCAN": 1.66, "PBEsol": 1.817, "RPBE": 1.519}, {"member": "Ni"}, {"member": "Pd"}, {"member": "Pt"}, {"member": "Rh", "r²SCAN": 1.458, "PBEsol": 1.631, "RPBE": 1.317}]}, {"quantity": "the work of separation, in J/m²", "methods_and_checks": [{"for": ["Ag", "Al", "Au", "Cu", "Ir", "Rh"], "about": "DFT at 0 K in the DFT code, on the lowest form that a search with potentials found, but for any that was set aside. r²SCAN relaxed it, and PBEsol and RPBE are single points, scaled to their own bulk volumes. The parted faces keep the boundary's repeat, with no larger reconstruction, and may keep part of the boundary. This sort missed its lab check, of clean boundaries in metals. The median of three of our higher-energy boundaries stood for a polycrystal. The energies were measured hot, and ours are at 0 K. Works of separation are unchecked."}, {"for": ["Co", "Ni", "Pd", "Pt"], "about": "DFT at 0 K in the DFT code, on the lowest form that a search with potentials found, but for any that was set aside. The parted faces keep the boundary's repeat, with no larger reconstruction, and may keep part of the boundary. This sort missed its lab check, of clean boundaries in metals. The median of three of our higher-energy boundaries stood for a polycrystal. The energies were measured hot, and ours are at 0 K. Works of separation are unchecked."}], "members": [{"member": "Ag", "r²SCAN": 1.64, "PBEsol": 1.78, "RPBE": 0.94}, {"member": "Al", "r²SCAN": 1.7, "PBEsol": 1.85, "RPBE": 1.41}, {"member": "Au", "r²SCAN": 1.78, "PBEsol": 2.0, "RPBE": 1.02}, {"member": "Co"}, {"member": "Cu", "r²SCAN": 2.82, "PBEsol": 2.97, "RPBE": 1.96}, {"member": "Ir", "r²SCAN": 5.01, "PBEsol": 5.27, "RPBE": 4.09}, {"member": "Ni"}, {"member": "Pd"}, {"member": "Pt"}, {"member": "Rh", "r²SCAN": 4.14, "PBEsol": 4.44, "RPBE": 3.25}]}, {"quantity": "the excess volume, in Å³/Å²", "methods_and_checks": [{"for": ["Ag", "Al", "Au", "Cu", "Ir", "Rh"], "about": "DFT at 0 K in the DFT code, on the lowest form that a search with potentials found, but for any that was set aside. r²SCAN relaxed it, and PBEsol and RPBE are single points, scaled to their own bulk volumes. The parted faces keep the boundary's repeat, with no larger reconstruction, and may keep part of the boundary. This sort missed its lab check, of clean boundaries in metals. The median of three of our higher-energy boundaries stood for a polycrystal. The energies were measured hot, and ours are at 0 K. Works of separation are unchecked."}, {"for": ["Co", "Ni", "Pd", "Pt"], "about": "DFT at 0 K in the DFT code, on the lowest form that a search with potentials found, but for any that was set aside. The parted faces keep the boundary's repeat, with no larger reconstruction, and may keep part of the boundary. This sort missed its lab check, of clean boundaries in metals. The median of three of our higher-energy boundaries stood for a polycrystal. The energies were measured hot, and ours are at 0 K. Works of separation are unchecked."}], "members": [{"member": "Ag", "r²SCAN": 0.39}, {"member": "Al", "r²SCAN": 0.43}, {"member": "Au", "r²SCAN": 0.33}, {"member": "Co"}, {"member": "Cu", "r²SCAN": 0.33}, {"member": "Ir", "r²SCAN": 0.4}, {"member": "Ni"}, {"member": "Pd"}, {"member": "Pt"}, {"member": "Rh", "r²SCAN": 0.35}]}]}